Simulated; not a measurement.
{"formula": "Mg2MnTe3", "space_group": "Cc", "property": "magnetic ordering temperature, exchange couplings and magnons", "method": {"name": "r²SCAN linear response, with a classical Monte Carlo", "program": "The DFT code and UppASD 6.0.2"}, "notes": ["The spins are turned slightly, with all the electrons free to relax, and the energy is mapped on E = −Σ J e·e over pairs of unit vectors, so a positive J favours parallel spins.", "The magnons are from linear spin-wave theory without anisotropy.", "The Curie–Weiss temperature is much rougher than an ordering temperature, and can have the wrong sign where couplings compete.", "A coupling's neighbours are the number of such pairs that an atom of its first site has, on average.", "With the same couplings, quantum spins S would have mean-field and Curie–Weiss temperatures (S + 1)/S times as large as these classical ones.", "The values leave out spin–orbit coupling.", "The remaining notes are on the crystal's structure and ground state.", "Without a U, the gap in r²SCAN+rVV10 of a compound with moments on an open d shell can be several times too narrow.", "With spin–orbit coupling a gap in r²SCAN+rVV10 is usually too narrow, so it needn't be nearer the real one than the gap without.", "r²SCAN+rVV10 can choose the wrong magnetic order, or give one to a crystal that really has none."], "caution": "Some of these results are doubtful; see the notes after them.", "structure": {"cell": {"a": 7.832, "b": 13.558, "c": 7.817, "beta": 109.44}, "sites": [["Mg", "4a", 0, 0.0835, 0], ["Mg", "4a", -0.0004, 0.2514, 0.4998], ["Mn", "4a", 0.4997, 0.0822, 0.5], ["Te", "4a", 0.1217, 0.4197, 0.3702], ["Te", "4a", 0.1229, 0.2532, 0.8773], ["Te", "4a", 0.13, 0.0839, 0.3776]], "relaxed_in": "r²SCAN+rVV10", "starting_structure": "a calculated one from the Alexandria database"}, "values": {"neel_temperature_K": 17, "mean_field_temperature_K": 108, "curie_weiss_temperature_K": -111, "model_keeps_the_order": true, "magnon_bandwidth_meV": 11, "fastest_magnon_speed_km_per_s": 6.9, "slowest_magnon_speed_km_per_s": 0.1, "mean_spins_with_what_they_induce_μB": {"Mn": 4.95}, "chief_couplings": [{"pair": "Mn–Mn", "distance_Å": 4.5, "neighbours": 2, "spins": "opposed", "J_meV": -13.5}, {"pair": "Mn–Mn", "distance_Å": 7.83, "neighbours": 12, "spins": "42% opposed", "J_meV": {"from": -0.09, "to": 0.06}}, {"pair": "Mn–Mn", "distance_Å": 9.04, "neighbours": 2, "spins": "opposed", "J_meV": -0.45}]}, "ground_state": {"method": "r²SCAN+rVV10", "program": "dft", "energy_above_hull_meV_per_atom": 16, "magnetic_order": "antiferromagnetic"}, "notes_on_the_results": {"notes": ["In this calculation it is an insulator.", "All of one atom's couplings add up to: Mn +28.0 meV. In such a sum each counts as positive where it favours this order. The model fades them out between 7 and 14 Å, and each sum is of the faded ones, though the chief couplings are given whole. In the model, parallel spins lie 28 meV per spin above this order, with the structure held.", "This order isn't quite stable in the model, but cooling it in UppASD finds nothing that is lower by a thousandth of its energy.", "In one direction its order has next to no stiffness, since its layers or chains are hardly coupled or since couplings cancel, and a lone layer or chain of such spins never quite orders. So the Monte Carlo's figure is only an estimate: the temperature at which the order spreads across the finite sample that was simulated, or across one of its layers. Whether and where the real crystal orders would depend on its anisotropy and on quantum fluctuations, which are left out.", "The response is on a k-mesh of 32 points, with a smearing of 0.05 eV.", "For Cr, Mn, Fe and Ni, r²SCAN's couplings are usually too strong (judging by Alaei et al., arXiv:2504.15764). Classical spins order too low, which partly hides that in the temperature.", "The remaining notes are on the crystal's structure and ground state.", "The ground state's band edges weren't searched for again with spin–orbit coupling, so its gap with that may be too wide."]}, "run_times": {"this_property": ["r²SCAN single point (24 atoms, 24 k-points, spin-polarised, light settings): 27 s on 16 vCPUs (AMD EPYC).", "r²SCAN single point with exchange couplings (24 atoms, 32 k-points, spin-polarised): 19 min on 16 vCPUs (Intel Xeon).", "UppASD, classical Heisenberg Monte Carlo temperature scan with the model's ground state and spin waves (4 spins and 112 couplings per cell, supercells of some thousands of spins): 98 s on 2 vCPUs (AMD EPYC).", "UppASD, classical Heisenberg Monte Carlo temperature scan with the model's ground state and spin waves, repeated with runs 16 times as long (4 spins and 112 couplings per cell, supercells of some thousands of spins): 15 min on 4 vCPUs (AMD EPYC).", "Together these used 6.2 vCPU-hours."]}}